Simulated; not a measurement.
{"formula": "BaSe", "space_group": "Fm-3m", "property": "relaxed structure and ground state", "method": {"name": "MS2", "program": "VASP 6.6.1", "in_general": "The crystal is relaxed with density functional theory in VASP, a plane-wave PAW code, using MS2, a meta-GGA functional, with spin. DFT starts from a learned potential's guess (PET-MAD or PET-OMat) where that lies near the starting structure, and from the starting structure too where the guess goes far. A few collinear magnetic orders are tried wherever a moment survives, and the relaxation keeps the starting symmetry unless such an order lowers it. All this is at 0 K, for perfectly ordered crystals, without zero-point energy, spin–orbit coupling, a Hubbard U or long-range dispersion forces. VASP gives the energies, forces and stresses, and our own optimiser moves the atoms and the cell, with the stress corrected for the finite cutoff. In our tests, runs on one structure settled in states up to 0.17 eV per atom apart, and volumes were up to 8% too small."}, "values": {"volume_Å3_per_atom": 36.32, "density_g_per_cm3": 4.94, "formation_energy_eV_per_atom": -2.218, "band_gap_eV": 2.29, "least_direct_gap_eV": 2.5, "magnetic_order": "none"}, "structure": {"cell": {"a": 6.623}, "sites": [["Ba", "4a", 0, 0, 0], ["Se", "4b", 0.5, 0.5, 0.5]], "relaxed_in": "MS2", "starting_structure": "a measured one from the Crystallography Open Database", "before_relaxation": {"space_group": "Fm-3m", "cell": {"a": 6.6}, "sites": [["Ba", "4a", 0, 0, 0], ["Se", "4b", 0.5, 0.5, 0.5]]}}, "measured": ["Measured at an unlisted temperature: a = 6.600 Å (Wyckoff, Crystal Structures, volume 1, 1963; COD 9008601). The relaxed volume is 1.1% larger."], "notes_on_the_results": {"notes": ["Relaxed BaSe: space group Fm-3m, 2 atoms in the primitive cell, 36.32 Å³ per atom, 4.94 g/cm³", "Neighbours: Ba has 6 Se at 3.31 Å [BaSe₆ octahedron]. Se has 6 Ba at 3.31 Å.", "Formation energy: −2.218 eV per atom, from bcc Ba (space group Im-3m) and trigonal Se (space group P3_121).", "Magnetism: no moments survive from a start with parallel spins.", "Band gap (MS2): 2.29 eV, indirect, from Γ to X. The least direct gap is 2.50 eV, at X."]}, "run_times": {"this_calculation": ["VASP, MS2 single point (2 atoms, 4×4×4 k-mesh, spin-polarised, light settings): 22 s on 4 vCPUs (Intel Xeon).", "The learned potential PET-OMat, finite-difference Hessian to precondition DFT's relaxation, 2 runs (2 atoms): 9 to 11 s each on 4 vCPUs (AMD EPYC).", "VASP, MS2 relaxation, 2 runs (2 atoms, 3 steps): 43 s (4×4×4 k-mesh) and 52 s (7×7×7 k-mesh) on 4 vCPUs (Intel Xeon).", "VASP, MS2 single point with band energies (2 atoms, 5×5×5 k-mesh, bands at 71 k-points): 57 s on 4 vCPUs (Intel Xeon).", "Together these used 13 vCPU-minutes."]}}